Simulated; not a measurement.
{"material": "MoNi₄ on InAlAs₂(110)", "family": "metallic compounds on III–V and II–VI semiconductors", "design": {"semiconductor": "InAlAs2", "face": "(110)", "contact": "MoNi4"}, "name": "MoNi₄ on InAlAs₂(110)", "semiconductor": "InAlAs2", "semiconductor_face": "(110)", "contact": "MoNi4", "contact_structure": "relaxed from COD 1523776", "contact_space_group": "I4/m", "spin": "none, so any magnetic order is left out", "terminating_element": null, "segregated_element": null, "method": "Periodic cells of alternating semiconductor and contact, each with two interfaces and its own orientation of the contact, which takes the strain. The learned potential PET-MAD chose each cell's endings and arrangement. Our DFT code then relaxed all but the semiconductor's middle in r²SCAN (PAW, 480 eV). A barrier joins r²SCAN's Fermi level to the bulk's HSE06 band edges through the electrostatic potential in that middle, with spin–orbit coupling in the valence edge. It and the interface energy are means of the cell's two interfaces. The interface energy is against the bulk semiconductor and the strained contact, whose strain energy is the learned potential's, at the chemical potentials given, which are in the middle of any range that is left free, and against the pure element for any added atoms. That with no reservoir has each cell at the potentials that favour it least, of those that the two crystals allow with the difference between the two mixed elements held as given. A relaxation has settled once its forces are under 0.12 eV/Å and the next step promises under 0.03 eV, or once they are under 0.35 eV/Å and two steps have gained under 0.03 eV.", "check_against_measurements": {"summary": "This method failed its comparison with measurements on such contacts. Against 47 published barriers of cleanly laid contacts on III–V crystals, nearly all pure metals and two on an antimony-covered face, it was 0.30 eV off (root mean square), and 0.19 eV too low on average. The difference between two contacts on one crystal was 0.22 eV off, which is worse than the 0.17 eV of predicting none, though the difference between two semiconductors under one metal did beat that. These compounds, the ordered alloys and interface energies are unchecked. So these values are this method's, and aren't known to be a real contact's.", "properties": {}}, "notes": ["arsenic's chemical potential is against its layers as r²SCAN relaxed them, which lie much further apart than in grey arsenic", "every interface is clean and at 0 K; the search lets the outer 3 to 4 Å of each crystal mix, which for a reactive metal can take up most or all of the contact, as that may be only 11 Å thick", "the search is short and can miss the lowest arrangement, and the barriers have no image lowering or band bending", "the k-mesh is shifted to leave out the zone's centre, so states at a band's very edge aren't sampled; a negative barrier means that the Fermi level lies in the band, and its size is rough", "VASP supplied the band edges' small steps from the k-mesh to the true extrema, and the spin–orbit shift", "the two mixed elements' chemical potentials differ as the energies of formation of InAs and AlAs do, or as nearly as the contact allows", "InAlAs₂ is an ordered crystal, which stands for the alloy with equal parts"], "electron_barrier_eV": 0.5, "hole_barrier_eV": 0.86, "hse06_band_gap_eV": 1.36, "interface_energy_J_per_m2": 0.85, "interface_energy_with_no_reservoir_J_per_m2": 0.9, "values_are": "means over the cells", "cells_without_a_result": 0, "barrier_standard_error_eV": 0.07, "barrier_standard_error_is": "from the 0.14 eV by which such a contact's cells usually scatter", "chemical_potentials_against_the_elements_eV": {"In": -0.37, "Al": -0.85, "As": -0.37, "Mo": -0.09, "Ni": -0.02}, "cells": [{"contact_face": "(110)", "contact_strains_percent": [3.6, -4.3], "area_angstrom2": 98.1, "formula": "Al28As52In25Mo21Ni104", "electron_barrier_eV": 0.5, "hole_barrier_eV": 0.86, "interface_energy_J_per_m2": 0.79, "rough_electron_barriers_at_the_semiconductors_upper_and_lower_faces_from_the_field_in_its_middle_eV": [0.59, 0.41], "k_mesh": [4, 2, 1], "largest_force_eV_per_angstrom": 0.06, "relaxation_settled": true, "thickest_mixed_layer_angstrom": 0.5, "contact_atoms": 125, "contact_atoms_over_3.6_angstrom_from_the_semiconductors": 73, "structure_from_the_learned_potential": {"lattice_angstrom": [[-8.311, 0.0, 0.0], [-4.156, -11.803, 0.0], [-1.922, 0.095, 40.692]], "species": ["Ni", "Ni", "Ni", "Ni", "Ni", "Ni", "Ni", "Mo", "Mo", "Mo", "Mo", "Mo", "Mo", "Mo", "Ni", "Ni", "Ni", "Ni", "Ni", "Ni", "Ni", "Ni", "Ni", "Ni", "Ni", "Ni", "Ni", "Ni", "Ni", "Ni", "Ni", "Ni", "Ni", "Al", "Al", "As", "As", "Al", "Al", "As", "Ni", "As", "As", "As", "As", "In", "As", "In", "In", "In", "Al", "Al", "Al", "Al", "As", "As", "As", "As", "As", "As", "As", "As", "In", "In", "In", "In", "Al", "As", "Al", "As", "Al", "As", "Al", "As", "As", "As", "As", "As", "In", "In", "In", "In", "Al", "As", "Al", "As", "Al", "As", "Al", "As", "As", "As", "As", "As", "In", "In", "In", "In", "Al", "As", "Al", "As", "Al", "As", "Al", "As", "As", "As", "As", "As", "In", "In", "In", "In", "Al", "Al", "Al", "Al", "As", "As", "As", "As", "As", "As", "As", "As", "In", "In", "In", "In", "Al", "Al", "In", "Al", "As", "Al", "As", "As", "As", "Ni", "Ni", "Ni", "Ni", "Ni", "Ni", "Ni", "Ni", "Ni", "Ni", "Ni", "Ni", "Ni", "Ni", "Ni", "Ni", "Ni", "Ni", "Ni", "Ni", "Ni", "Ni", "Ni", "Ni", "Ni", "Ni", "Ni", "Ni", "Mo", "Mo", "Mo", "Mo", "Mo", "Mo", "Mo", "Ni", "Ni", "Ni", "Ni", "Ni", "Ni", "Ni", "Ni", "Ni", "Ni", "Ni", "Ni", "Ni", "Ni", "Ni", "Ni", "Ni", "Ni", "Ni", "Ni", "Ni", "Ni", "Ni", "Ni", "Ni", "Ni", "Ni", "Ni", "Mo", "Mo", "Mo", "Mo", "Mo", "Mo", "Mo", "Ni", "Ni", "Ni", "Ni", "Ni", "Ni", "Ni", "Ni", "Ni", "Ni", "Ni", "Ni", "Ni", "Ni", "Ni", "Ni", "Ni", "Ni", "Ni", "Ni", "Ni"], "cartesian_positions_angstrom": [[-7.317, -9.584, -15.62], [-3.115, -7.882, -15.605], [-11.436, -11.292, -15.594], [-7.254, -6.211, -15.576], [-3.103, -1.162, -15.581], [-7.31, -2.86, -15.496], [-3.147, -4.511, -15.481], [-9.739, -6.24, -14.855], [-5.605, -1.147, -14.852], [-5.619, -11.281, -14.807], [-5.607, -7.871, -14.797], [-9.741, -9.591, -14.706], [-1.476, -2.865, -14.667], [-5.621, -4.498, -14.665], [-3.852, -9.582, -14.092], [-8.166, -1.124, -13.967], [-3.992, -6.26, -13.961], [-8.05, -4.67, -13.906], [-8.089, -11.377, -13.921], [-3.913, -2.679, -13.884], [-8.089, -7.823, -13.909], [-6.554, -9.563, -13.345], [-10.565, -7.734, -13.041], [-10.568, -11.497, -13.017], [-6.383, -2.487, -12.968], [-2.203, -4.975, -12.938], [-6.26, -6.265, -12.884], [-2.121, -1.057, -12.83], [-8.79, -3.065, -12.354], [-8.92, -9.655, -12.333], [-4.66, -4.32, -12.317], [-4.763, -10.908, -12.342], [-4.777, -8.241, -12.342], [-8.734, -6.353, -12.057], [-4.626, -1.009, -12.001], [-2.713, -3.088, -11.778], [-11.199, -9.631, -11.737], [-7.88, -1.023, -11.566], [-3.726, -6.311, -11.539], [-6.873, -4.343, -11.601], [-7.172, -8.156, -11.522], [-6.932, -10.816, -11.464], [-8.312, -7.18, -9.597], [-4.398, -1.3, -9.379], [-4.046, -7.172, -9.249], [-6.072, -8.841, -9.376], [-8.276, -1.397, -9.189], [-10.315, -8.831, -9.303], [-6.272, -3.116, -9.229], [-2.209, -2.718, -9.163], [-8.284, -5.98, -7.344], [-4.212, -0.0, -7.292], [-8.314, 0.042, -7.221], [-4.101, -5.881, -7.201], [-6.26, -10.449, -7.324], [-2.032, -4.565, -7.315], [-10.397, -10.443, -7.267], [-6.219, -4.668, -7.189], [-8.311, -7.249, -5.194], [-4.156, -7.249, -5.194], [-4.156, -1.348, -5.194], [-8.311, -1.348, -5.194], [-10.389, -8.852, -5.194], [-6.233, -8.852, -5.194], [-6.233, -2.951, -5.194], [-2.078, -2.951, -5.194], [-8.311, -5.901, -3.117], [-10.389, -10.455, -3.117], [-4.156, -5.901, -3.117], [-6.233, -10.455, -3.117], [-4.156, 0.0, -3.117], [-6.233, -4.554, -3.117], [0.0, 0.0, -3.117], [-2.078, -4.554, -3.117], [-8.311, -7.249, -1.039], [-4.156, -7.249, -1.039], [-4.156, -1.348, -1.039], [-8.311, -1.348, -1.039], [-10.389, -8.852, -1.039], [-6.233, -8.852, -1.039], [-6.233, -2.951, -1.039], [-2.078, -2.951, -1.039], [-8.311, -5.901, 1.039], [-10.389, -10.455, 1.039], [-4.156, -5.901, 1.039], [-6.233, -10.455, 1.039], [-4.156, 0.0, 1.039], [-6.233, -4.554, 1.039], [0.0, 0.0, 1.039], [-2.078, -4.554, 1.039], [-8.311, -7.249, 3.117], [-4.156, -7.249, 3.117], [-4.156, -1.348, 3.117], [-8.311, -1.348, 3.117], [-10.389, -8.852, 3.117], [-6.233, -8.852, 3.117], [-6.233, -2.951, 3.117], [-2.078, -2.951, 3.117], [-8.311, -5.901, 5.194], [-10.389, -10.455, 5.194], [-4.156, -5.901, 5.194], [-6.233, -10.455, 5.194], [-4.156, 0.0, 5.194], [-6.233, -4.554, 5.194], [0.0, 0.0, 5.194], [-2.078, -4.554, 5.194], [-4.167, -7.34, 7.197], [-8.314, -7.289, 7.226], [-8.306, -1.356, 7.22], [-4.165, -1.326, 7.294], [-6.221, -2.95, 7.287], [-2.096, -2.939, 7.288], [-10.381, -8.906, 7.333], [-6.259, -8.921, 7.333], [-4.168, -5.964, 9.192], [-8.299, -5.867, 9.208], [-8.303, -0.016, 9.27], [-4.209, -0.032, 9.4], [-2.121, -4.621, 9.34], [-6.202, -4.585, 9.362], [-10.405, -10.438, 9.51], [-6.255, -10.532, 9.473], [-8.296, -1.689, 11.013], [-8.334, -7.228, 11.188], [-4.113, -7.368, 11.227], [-4.275, -1.386, 11.464], [-2.238, -3.068, 11.451], [-6.298, -8.862, 11.524], [-6.143, -3.25, 11.67], [-10.212, -8.992, 11.764], [-5.17, -6.094, 13.0], [-0.908, -0.793, 13.019], [-7.899, -6.098, 13.544], [-3.567, -0.988, 13.835], [-3.277, -4.366, 13.941], [-3.462, -7.866, 14.012], [-11.51, -11.107, 13.996], [-7.6, -9.491, 14.019], [-7.684, -2.771, 14.179], [-5.892, -4.244, 14.148], [-10.002, -9.416, 14.35], [-1.751, -2.649, 14.419], [-5.899, -7.857, 14.539], [-6.013, -11.16, 14.559], [-5.941, -1.105, 14.647], [-10.195, -6.133, 14.724], [-4.346, -6.05, 15.318], [-4.262, -2.758, 15.356], [-8.494, -11.17, 15.405], [-4.307, -9.577, 15.406], [-8.461, -0.963, 15.425], [-8.469, -7.792, 15.425], [-8.526, -4.462, 15.436], [-6.73, -6.067, 16.125], [-2.601, -1.064, 16.195], [-10.884, -7.862, 16.242], [-6.732, -9.489, 16.242], [-2.58, -4.387, 16.238], [-10.856, -11.139, 16.25], [-6.706, -2.806, 16.25], [-5.074, -7.787, 16.96], [-9.228, -2.72, 17.006], [-5.075, -1.078, 17.0], [-5.067, -4.441, 17.016], [-9.225, -9.476, 17.035], [-9.25, -6.137, 17.028], [-5.108, -11.185, 17.051], [-7.548, -7.773, 17.813], [-3.4, -6.128, 17.816], [-7.562, -4.458, 17.828], [-3.408, -2.733, 17.83], [-7.564, -11.189, 17.834], [-11.734, -9.489, 17.847], [-7.549, -1.059, 17.85], [-5.88, -2.753, 18.643], [-1.724, -1.071, 18.648], [-10.033, -11.174, 18.64], [-5.871, -6.122, 18.622], [-1.726, -4.427, 18.628], [-5.89, -9.471, 18.635], [-10.038, -7.808, 18.661], [-8.386, -2.754, 19.457], [-4.239, -1.062, 19.466], [-4.243, -11.178, 19.47], [-8.395, -6.118, 19.466], [-4.233, -4.436, 19.454], [-8.385, -9.481, 19.456], [-4.238, -7.798, 19.46], [-6.708, -4.44, 20.243], [-2.556, -2.751, 20.245], [-6.716, -1.061, 20.249], [-6.716, -7.79, 20.249], [-2.562, -6.112, 20.242], [-6.713, -11.18, 20.246], [-10.871, -9.493, 20.254], [-9.226, -4.435, 21.067], [-5.07, -2.749, 21.066], [-0.914, -1.069, 21.064], [-9.229, -7.795, 21.068], [-5.069, -6.113, 21.061], [-9.225, -11.183, 21.062], [-5.075, -9.486, 21.072], [-7.554, -6.108, 21.889], [-3.393, -4.426, 21.873], [-7.547, -2.758, 21.873], [-7.547, -9.489, 21.863], [-3.398, -7.802, 21.878], [-3.398, -1.073, 21.883], [-11.71, -11.18, 21.882], [-5.872, -4.426, 22.693], [-1.717, -2.754, 22.693], [-5.882, -1.073, 22.706], [-5.878, -7.785, 22.7], [-10.04, -6.106, 22.71], [-5.879, -11.194, 22.698], [-10.023, -9.492, 22.674], [-8.385, -4.41, 23.54], [-4.229, -2.771, 23.539], [-8.387, -1.09, 23.509], [-8.378, -7.794, 23.5], [-4.23, -6.088, 23.51], [-8.38, -11.186, 23.496], [-4.226, -9.493, 23.519], [-6.712, -6.063, 24.319], [-2.551, -4.396, 24.332], [-6.7, -2.782, 24.329], [-6.712, -9.492, 24.277], [-10.853, -7.836, 24.292], [-2.565, -1.114, 24.316], [-10.856, -11.154, 24.294]]}, "structure_relaxed_in_r2scan": {"lattice_angstrom": [[-8.311, 0.0, 0.0], [-4.156, -11.803, 0.0], [-1.918, 0.095, 40.695]], "species": ["Ni", "Ni", "Ni", "Ni", "Ni", "Ni", "Ni", "Mo", "Mo", "Mo", "Mo", "Mo", "Mo", "Mo", "Ni", "Ni", "Ni", "Ni", "Ni", "Ni", "Ni", "Ni", "Ni", "Ni", "Ni", "Ni", "Ni", "Ni", "Ni", "Ni", "Ni", "Ni", "Ni", "Al", "Al", "As", "As", "Al", "Al", "As", "Ni", "As", "As", "As", "As", "In", "As", "In", "In", "In", "Al", "Al", "Al", "Al", "As", "As", "As", "As", "As", "As", "As", "As", "In", "In", "In", "In", "Al", "As", "Al", "As", "Al", "As", "Al", "As", "As", "As", "As", "As", "In", "In", "In", "In", "Al", "As", "Al", "As", "Al", "As", "Al", "As", "As", "As", "As", "As", "In", "In", "In", "In", "Al", "As", "Al", "As", "Al", "As", "Al", "As", "As", "As", "As", "As", "In", "In", "In", "In", "Al", "Al", "Al", "Al", "As", "As", "As", "As", "As", "As", "As", "As", "In", "In", "In", "In", "Al", "Al", "In", "Al", "As", "Al", "As", "As", "As", "Ni", "Ni", "Ni", "Ni", "Ni", "Ni", "Ni", "Ni", "Ni", "Ni", "Ni", "Ni", "Ni", "Ni", "Ni", "Ni", "Ni", "Ni", "Ni", "Ni", "Ni", "Ni", "Ni", "Ni", "Ni", "Ni", "Ni", "Ni", "Mo", "Mo", "Mo", "Mo", "Mo", "Mo", "Mo", "Ni", "Ni", "Ni", "Ni", "Ni", "Ni", "Ni", "Ni", "Ni", "Ni", "Ni", "Ni", "Ni", "Ni", "Ni", "Ni", "Ni", "Ni", "Ni", "Ni", "Ni", "Ni", "Ni", "Ni", "Ni", "Ni", "Ni", "Ni", "Mo", "Mo", "Mo", "Mo", "Mo", "Mo", "Mo", "Ni", "Ni", "Ni", "Ni", "Ni", "Ni", "Ni", "Ni", "Ni", "Ni", "Ni", "Ni", "Ni", "Ni", "Ni", "Ni", "Ni", "Ni", "Ni", "Ni", "Ni"], "cartesian_positions_angstrom": [[-7.302, -9.588, -15.616], [-3.11, -7.877, -15.604], [-11.431, -11.298, -15.594], [-7.253, -6.213, -15.561], [-3.096, -1.163, -15.592], [-7.303, -2.86, -15.494], [-3.142, -4.512, -15.48], [-9.729, -6.237, -14.853], [-5.598, -1.141, -14.858], [-5.598, -11.287, -14.823], [-5.606, -7.874, -14.786], [-9.754, -9.592, -14.721], [-1.476, -2.862, -14.678], [-5.616, -4.49, -14.68], [-3.867, -9.581, -14.109], [-8.17, -1.137, -13.959], [-3.994, -6.248, -13.949], [-8.064, -4.654, -13.912], [-8.085, -11.374, -13.96], [-3.922, -2.685, -13.907], [-8.087, -7.847, -13.905], [-6.535, -9.594, -13.342], [-10.561, -7.71, -13.041], [-10.583, -11.522, -13.018], [-6.37, -2.444, -12.935], [-2.202, -5.015, -12.909], [-6.261, -6.259, -12.91], [-2.127, -1.031, -12.823], [-8.776, -3.047, -12.346], [-8.902, -9.668, -12.357], [-4.642, -4.312, -12.321], [-4.763, -10.896, -12.333], [-4.768, -8.23, -12.362], [-8.712, -6.37, -12.067], [-4.617, -0.961, -12.03], [-2.696, -3.084, -11.834], [-11.179, -9.628, -11.779], [-7.891, -1.001, -11.547], [-3.75, -6.31, -11.518], [-6.867, -4.344, -11.643], [-7.139, -8.161, -11.542], [-6.93, -10.783, -11.423], [-8.321, -7.164, -9.594], [-4.404, -1.289, -9.394], [-4.047, -7.189, -9.232], [-6.102, -8.815, -9.364], [-8.264, -1.428, -9.169], [-10.313, -8.834, -9.326], [-6.256, -3.134, -9.25], [-2.219, -2.716, -9.194], [-8.285, -5.983, -7.355], [-4.216, -0.006, -7.296], [-8.316, 0.039, -7.231], [-4.098, -5.873, -7.206], [-6.267, -10.448, -7.314], [-2.03, -4.548, -7.318], [-10.4, -10.437, -7.27], [-6.22, -4.664, -7.184], [-8.311, -7.249, -5.194], [-4.156, -7.249, -5.194], [-4.156, -1.348, -5.194], [-8.311, -1.348, -5.194], [-10.389, -8.852, -5.194], [-6.233, -8.852, -5.194], [-6.233, -2.951, -5.194], [-2.078, -2.951, -5.194], [-8.311, -5.901, -3.117], [-10.389, -10.455, -3.117], [-4.156, -5.901, -3.117], [-6.233, -10.455, -3.117], [-4.156, 0.0, -3.117], [-6.233, -4.554, -3.117], [0.0, 0.0, -3.117], [-2.078, -4.554, -3.117], [-8.311, -7.249, -1.039], [-4.156, -7.249, -1.039], [-4.156, -1.348, -1.039], [-8.311, -1.348, -1.039], [-10.389, -8.852, -1.039], [-6.233, -8.852, -1.039], [-6.233, -2.951, -1.039], [-2.078, -2.951, -1.039], [-8.311, -5.901, 1.039], [-10.389, -10.455, 1.039], [-4.156, -5.901, 1.039], [-6.233, -10.455, 1.039], [-4.156, 0.0, 1.039], [-6.233, -4.554, 1.039], [0.0, 0.0, 1.039], [-2.078, -4.554, 1.039], [-8.311, -7.249, 3.117], [-4.156, -7.249, 3.117], [-4.156, -1.348, 3.117], [-8.311, -1.348, 3.117], [-10.389, -8.852, 3.117], [-6.233, -8.852, 3.117], [-6.233, -2.951, 3.117], [-2.078, -2.951, 3.117], [-8.311, -5.901, 5.194], [-10.389, -10.455, 5.194], [-4.156, -5.901, 5.194], [-6.233, -10.455, 5.194], [-4.156, 0.0, 5.194], [-6.233, -4.554, 5.194], [0.0, 0.0, 5.194], [-2.078, -4.554, 5.194], [-4.168, -7.353, 7.176], [-8.32, -7.303, 7.21], [-8.316, -1.357, 7.212], [-4.162, -1.327, 7.28], [-6.224, -2.939, 7.283], [-2.099, -2.944, 7.303], [-10.384, -8.917, 7.346], [-6.261, -8.925, 7.343], [-4.179, -5.967, 9.168], [-8.299, -5.875, 9.196], [-8.316, -0.024, 9.279], [-4.2, -0.033, 9.396], [-2.126, -4.626, 9.336], [-6.206, -4.579, 9.328], [-10.408, -10.443, 9.516], [-6.26, -10.508, 9.484], [-8.301, -1.718, 11.006], [-8.358, -7.184, 11.211], [-4.111, -7.368, 11.199], [-4.276, -1.402, 11.442], [-2.241, -3.085, 11.472], [-6.316, -8.805, 11.537], [-6.142, -3.272, 11.662], [-10.222, -8.967, 11.778], [-5.12, -6.096, 12.989], [-0.85, -0.807, 13.037], [-7.865, -6.074, 13.582], [-3.603, -0.995, 13.838], [-3.287, -4.347, 13.958], [-3.454, -7.901, 14.042], [-11.551, -11.064, 14.007], [-7.566, -9.518, 14.012], [-7.672, -2.782, 14.18], [-5.863, -4.244, 14.109], [-9.956, -9.435, 14.32], [-1.746, -2.617, 14.418], [-5.905, -7.83, 14.513], [-6.012, -11.217, 14.596], [-5.971, -1.084, 14.666], [-10.208, -6.133, 14.73], [-4.354, -6.06, 15.325], [-4.28, -2.749, 15.354], [-8.487, -11.172, 15.411], [-4.34, -9.578, 15.439], [-8.455, -0.972, 15.458], [-8.468, -7.8, 15.414], [-8.543, -4.447, 15.458], [-6.739, -6.073, 16.152], [-2.623, -1.082, 16.22], [-10.885, -7.876, 16.251], [-6.741, -9.481, 16.244], [-2.588, -4.374, 16.25], [-10.86, -11.126, 16.261], [-6.708, -2.812, 16.259], [-5.062, -7.788, 16.966], [-9.227, -2.721, 17.018], [-5.064, -1.077, 16.993], [-5.056, -4.445, 17.004], [-9.209, -9.472, 17.029], [-9.241, -6.146, 17.019], [-5.109, -11.191, 17.065], [-7.55, -7.768, 17.819], [-3.396, -6.128, 17.819], [-7.56, -4.454, 17.843], [-3.418, -2.738, 17.848], [-7.565, -11.19, 17.844], [-11.734, -9.491, 17.864], [-7.55, -1.054, 17.855], [-5.886, -2.752, 18.644], [-1.732, -1.07, 18.66], [-10.036, -11.173, 18.648], [-5.872, -6.125, 18.627], [-1.728, -4.439, 18.626], [-5.897, -9.47, 18.631], [-10.045, -7.805, 18.661], [-8.381, -2.755, 19.46], [-4.235, -1.06, 19.469], [-4.238, -11.177, 19.473], [-8.385, -6.122, 19.471], [-4.23, -4.442, 19.455], [-8.377, -9.476, 19.454], [-4.234, -7.798, 19.464], [-6.704, -4.441, 20.249], [-2.553, -2.754, 20.249], [-6.71, -1.06, 20.258], [-6.709, -7.79, 20.256], [-2.56, -6.117, 20.248], [-6.712, -11.176, 20.256], [-10.868, -9.49, 20.264], [-9.214, -4.437, 21.069], [-5.058, -2.75, 21.067], [-0.9, -1.069, 21.067], [-9.215, -7.795, 21.076], [-5.057, -6.115, 21.067], [-9.211, -11.18, 21.067], [-5.061, -9.487, 21.077], [-7.548, -6.109, 21.895], [-3.385, -4.428, 21.878], [-7.539, -2.762, 21.879], [-7.541, -9.486, 21.87], [-3.393, -7.799, 21.884], [-3.387, -1.075, 21.888], [-11.704, -11.182, 21.886], [-5.873, -4.43, 22.698], [-1.716, -2.762, 22.689], [-5.881, -1.073, 22.708], [-5.88, -7.784, 22.706], [-10.04, -6.109, 22.718], [-5.881, -11.195, 22.703], [-10.028, -9.489, 22.676], [-8.38, -4.412, 23.547], [-4.226, -2.779, 23.534], [-8.384, -1.092, 23.515], [-8.372, -7.792, 23.507], [-4.224, -6.089, 23.52], [-8.372, -11.186, 23.494], [-4.218, -9.491, 23.522], [-6.714, -6.066, 24.333], [-2.546, -4.399, 24.336], [-6.696, -2.78, 24.332], [-6.715, -9.49, 24.283], [-10.849, -7.833, 24.306], [-2.561, -1.127, 24.316], [-10.854, -11.153, 24.293]]}}, {"contact_face": "(100)", "contact_strains_percent": [4.1, -5.6], "area_angstrom2": 98.1, "formula": "Al28As53In24Mo20Ni92", "electron_barrier_eV": 0.67, "hole_barrier_eV": 0.69, "interface_energy_J_per_m2": 0.77, "rough_electron_barriers_at_the_semiconductors_upper_and_lower_faces_from_the_field_in_its_middle_eV": [0.84, 0.51], "k_mesh": [4, 2, 1], "largest_force_eV_per_angstrom": 0.075, "relaxation_settled": true, "thickest_mixed_layer_angstrom": 0.3, "contact_atoms": 112, "contact_atoms_over_3.6_angstrom_from_the_semiconductors": 61, "structure_from_the_learned_potential": {"lattice_angstrom": [[0.0, 5.901, 0.0], [-16.622, 0.0, 0.0], [1.877, 2.019, 38.963]], "species": ["Ni", "Ni", "Ni", "Ni", "Ni", "Ni", "Ni", "Ni", "Ni", "Ni", "Mo", "Mo", "Mo", "Mo", "Mo", "Ni", "Ni", "Ni", "Ni", "Ni", "Ni", "Ni", "Ni", "Ni", "Ni", "Ni", "Ni", "As", "Ni", "Ni", "As", "Al", "Al", "Al", "Al", "As", "As", "As", "In", "As", "As", "As", "As", "In", "In", "In", "As", "Al", "Al", "Al", "Al", "As", "As", "As", "As", "As", "As", "As", "In", "In", "In", "In", "Al", "As", "Al", "As", "Al", "As", "Al", "As", "As", "As", "As", "As", "In", "In", "In", "In", "Al", "As", "Al", "As", "Al", "As", "Al", "As", "As", "As", "As", "As", "In", "In", "In", "In", "Al", "As", "Al", "As", "Al", "As", "Al", "As", "As", "As", "As", "As", "In", "In", "In", "In", "Al", "Al", "Al", "Al", "As", "As", "As", "As", "As", "As", "As", "As", "In", "In", "In", "In", "Al", "As", "Al", "Al", "As", "As", "As", "Ni", "Ni", "Ni", "Ni", "Al", "Ni", "Ni", "Ni", "Ni", "Ni", "Ni", "Ni", "Ni", "Ni", "Ni", "Ni", "Ni", "Ni", "Ni", "Mo", "Mo", "Mo", "Mo", "Mo", "Ni", "Ni", "Ni", "Ni", "Ni", "Ni", "Ni", "Ni", "Ni", "Ni", "Ni", "Ni", "Ni", "Ni", "Ni", "Ni", "Ni", "Ni", "Ni", "Ni", "Mo", "Mo", "Mo", "Mo", "Mo", "Ni", "Ni", "Ni", "Ni", "Ni", "Ni", "Ni", "Ni", "Ni", "Ni", "Ni", "Ni", "Ni", "Ni", "Ni", "Ni", "Ni", "Ni", "Ni", "Ni", "Mo", "Mo", "Mo", "Mo", "Mo", "Ni", "Ni", "Ni", "Ni", "Ni", "Ni", "Ni", "Ni", "Ni", "Ni"], "cartesian_positions_angstrom": [[-6.173, 0.268, -15.209], [-9.458, 0.308, -15.194], [-2.847, 0.257, -15.181], [-16.153, 0.271, -15.13], [-12.786, 0.286, -15.119], [-4.541, 2.009, -14.66], [-1.182, 2.05, -14.609], [-7.759, 2.065, -14.619], [-11.09, 2.056, -14.56], [-14.466, 2.018, -14.527], [-16.151, 3.819, -14.055], [-12.775, 3.859, -14.053], [-9.396, 3.859, -14.052], [-2.95, 3.854, -14.009], [-6.16, 3.837, -13.991], [-7.859, 5.7, -13.476], [-4.576, 5.748, -13.419], [-1.18, 5.563, -13.373], [-11.067, 5.686, -13.38], [-14.472, 5.641, -13.326], [-2.796, 1.405, -12.984], [-9.261, 1.672, -12.828], [-16.218, 1.519, -12.799], [-12.725, 1.557, -12.797], [-6.622, 1.668, -12.484], [-11.024, 3.435, -12.318], [-14.473, 3.362, -12.304], [-4.562, 2.586, -12.312], [-1.278, 3.344, -12.281], [-7.747, 3.688, -11.915], [-6.214, 5.44, -11.81], [-12.73, 5.155, -11.623], [-9.426, 5.316, -11.618], [-3.033, 5.178, -11.61], [-16.189, 5.11, -11.588], [-14.47, 1.302, -11.302], [-10.941, 1.407, -11.272], [-1.338, 1.276, -11.236], [-6.292, 2.734, -9.83], [-8.444, 4.496, -9.445], [-4.167, 4.519, -9.43], [-12.518, 4.615, -9.218], [-16.569, 4.596, -9.201], [-2.025, 3.025, -9.244], [-14.541, 3.002, -9.197], [-10.514, 2.979, -9.124], [-6.223, 1.402, -7.459], [-4.185, 5.87, -7.33], [-8.229, 5.865, -7.324], [-0.007, 5.959, -7.188], [-12.47, 5.942, -7.185], [-2.106, 1.325, -7.258], [-10.347, 1.261, -7.204], [-14.539, 1.335, -7.215], [-12.467, 4.554, -5.194], [-8.311, 4.554, -5.194], [-4.156, 4.554, -5.194], [0.0, 4.554, -5.194], [-14.545, 2.951, -5.194], [-10.389, 2.951, -5.194], [-6.233, 2.951, -5.194], [-2.078, 2.951, -5.194], [-12.467, 0.0, -3.117], [-14.545, 1.348, -3.117], [-8.311, 0.0, -3.117], [-10.389, 1.348, -3.117], [-4.156, 0.0, -3.117], [-6.233, 1.348, -3.117], [0.0, 0.0, -3.117], [-2.078, 1.348, -3.117], [-12.467, 4.554, -1.039], [-8.311, 4.554, -1.039], [-4.156, 4.554, -1.039], [0.0, 4.554, -1.039], [-14.545, 2.951, -1.039], [-10.389, 2.951, -1.039], [-6.233, 2.951, -1.039], [-2.078, 2.951, -1.039], [-12.467, 0.0, 1.039], [-14.545, 1.348, 1.039], [-8.311, 0.0, 1.039], [-10.389, 1.348, 1.039], [-4.156, 0.0, 1.039], [-6.233, 1.348, 1.039], [0.0, 0.0, 1.039], [-2.078, 1.348, 1.039], [-12.467, 4.554, 3.117], [-8.311, 4.554, 3.117], [-4.156, 4.554, 3.117], [0.0, 4.554, 3.117], [-14.545, 2.951, 3.117], [-10.389, 2.951, 3.117], [-6.233, 2.951, 3.117], [-2.078, 2.951, 3.117], [-12.467, 0.0, 5.194], [-14.545, 1.348, 5.194], [-8.311, 0.0, 5.194], [-10.389, 1.348, 5.194], [-4.156, 0.0, 5.194], [-6.233, 1.348, 5.194], [0.0, 0.0, 5.194], [-2.078, 1.348, 5.194], [-4.161, 4.531, 7.228], [-16.613, 4.507, 7.23], [-12.461, 4.556, 7.234], [-8.332, 4.524, 7.245], [-2.081, 2.942, 7.274], [-6.251, 2.95, 7.282], [-14.518, 2.906, 7.351], [-10.41, 2.897, 7.361], [-4.202, 5.917, 9.238], [-0.037, 5.855, 9.262], [-8.263, 5.877, 9.287], [-12.469, 5.891, 9.323], [-2.107, 1.306, 9.349], [-6.231, 1.372, 9.381], [-14.608, 1.277, 9.469], [-10.333, 1.283, 9.495], [-12.494, 3.933, 10.76], [-4.213, 4.579, 11.279], [-8.129, 4.468, 11.302], [-0.063, 4.553, 11.343], [-2.139, 2.995, 11.342], [-6.084, 2.741, 11.642], [-10.183, 2.75, 11.765], [-14.805, 2.648, 11.776], [-12.557, 4.002, 13.087], [-7.638, 5.964, 13.331], [-4.429, 5.681, 13.45], [-0.727, 5.656, 13.459], [-14.336, 5.891, 13.716], [-10.854, 5.894, 13.729], [-2.588, 1.751, 13.862], [-6.065, 1.601, 13.915], [-9.226, 1.624, 13.97], [-15.862, 1.653, 14.003], [-12.581, 1.72, 14.048], [-7.634, 3.43, 14.281], [-4.371, 3.401, 14.469], [-10.755, 3.471, 14.526], [-14.351, 3.491, 14.532], [-0.908, 3.423, 14.506], [-2.606, 5.197, 15.018], [-6.112, 5.196, 15.064], [-9.094, 5.224, 15.146], [-12.576, 5.232, 15.196], [-15.936, 5.224, 15.272], [-4.28, 1.077, 15.573], [-1.012, 1.104, 15.611], [-10.887, 1.125, 15.797], [-7.603, 1.157, 15.799], [-14.238, 1.13, 15.817], [-12.567, 2.907, 16.264], [-2.645, 2.96, 16.265], [-5.924, 2.876, 16.308], [-15.946, 2.872, 16.328], [-9.238, 2.886, 16.397], [-4.314, 4.727, 16.755], [-10.877, 4.693, 16.863], [-0.997, 4.692, 16.858], [-14.236, 4.666, 16.899], [-7.582, 4.658, 16.932], [-2.637, 0.568, 17.387], [-5.922, 0.548, 17.417], [-9.242, 0.538, 17.496], [-12.57, 0.547, 17.485], [-15.955, 0.556, 17.446], [-0.993, 2.319, 18.016], [-4.276, 2.308, 18.003], [-7.579, 2.307, 18.093], [-10.933, 2.306, 18.061], [-14.232, 2.311, 18.041], [-2.652, 4.087, 18.552], [-5.905, 4.078, 18.593], [-9.27, 4.075, 18.642], [-12.57, 4.078, 18.595], [-15.923, 4.074, 18.587], [-4.272, 5.859, 19.148], [-7.587, 5.853, 19.198], [-10.927, 5.852, 19.219], [-14.258, 5.855, 19.19], [-0.969, 5.855, 19.161], [-2.622, 1.736, 19.732], [-5.918, 1.736, 19.755], [-9.27, 1.737, 19.79], [-12.592, 1.735, 19.795], [-15.921, 1.739, 19.748], [-4.266, 3.502, 20.299], [-7.592, 3.503, 20.322], [-10.941, 3.502, 20.35], [-14.251, 3.502, 20.322], [-0.964, 3.504, 20.295], [-2.615, 5.26, 20.903], [-5.923, 5.264, 20.916], [-9.26, 5.263, 20.954], [-12.596, 5.262, 20.951], [-15.927, 5.254, 20.927], [-4.269, 1.121, 21.444], [-7.588, 1.131, 21.476], [-10.924, 1.128, 21.515], [-14.273, 1.123, 21.499], [-0.96, 1.12, 21.462], [-5.93, 2.91, 22.033], [-9.265, 2.914, 22.073], [-12.599, 2.9, 22.101], [-15.922, 2.902, 22.058], [-2.614, 2.89, 22.025], [-4.264, 4.691, 22.625], [-7.576, 4.696, 22.653], [-10.925, 4.684, 22.697], [-14.253, 4.683, 22.671], [-0.979, 4.688, 22.657], [-5.905, 0.552, 23.172], [-9.229, 0.561, 23.215], [-12.595, 0.561, 23.226], [-15.958, 0.538, 23.22], [-2.65, 0.557, 23.177]]}, "structure_relaxed_in_r2scan": {"lattice_angstrom": [[0.0, 5.901, 0.0], [-16.622, 0.0, 0.0], [1.889, 2.031, 38.95]], "species": ["Ni", "Ni", "Ni", "Ni", "Ni", "Ni", "Ni", "Ni", "Ni", "Ni", "Mo", "Mo", "Mo", "Mo", "Mo", "Ni", "Ni", "Ni", "Ni", "Ni", "Ni", "Ni", "Ni", "Ni", "Ni", "Ni", "Ni", "As", "Ni", "Ni", "As", "Al", "Al", "Al", "Al", "As", "As", "As", "In", "As", "As", "As", "As", "In", "In", "In", "As", "Al", "Al", "Al", "Al", "As", "As", "As", "As", "As", "As", "As", "In", "In", "In", "In", "Al", "As", "Al", "As", "Al", "As", "Al", "As", "As", "As", "As", "As", "In", "In", "In", "In", "Al", "As", "Al", "As", "Al", "As", "Al", "As", "As", "As", "As", "As", "In", "In", "In", "In", "Al", "As", "Al", "As", "Al", "As", "Al", "As", "As", "As", "As", "As", "In", "In", "In", "In", "Al", "Al", "Al", "Al", "As", "As", "As", "As", "As", "As", "As", "As", "In", "In", "In", "In", "Al", "As", "Al", "Al", "As", "As", "As", "Ni", "Ni", "Ni", "Ni", "Al", "Ni", "Ni", "Ni", "Ni", "Ni", "Ni", "Ni", "Ni", "Ni", "Ni", "Ni", "Ni", "Ni", "Ni", "Mo", "Mo", "Mo", "Mo", "Mo", "Ni", "Ni", "Ni", "Ni", "Ni", "Ni", "Ni", "Ni", "Ni", "Ni", "Ni", "Ni", "Ni", "Ni", "Ni", "Ni", "Ni", "Ni", "Ni", "Ni", "Mo", "Mo", "Mo", "Mo", "Mo", "Ni", "Ni", "Ni", "Ni", "Ni", "Ni", "Ni", "Ni", "Ni", "Ni", "Ni", "Ni", "Ni", "Ni", "Ni", "Ni", "Ni", "Ni", "Ni", "Ni", "Mo", "Mo", "Mo", "Mo", "Mo", "Ni", "Ni", "Ni", "Ni", "Ni", "Ni", "Ni", "Ni", "Ni", "Ni"], "cartesian_positions_angstrom": [[-6.167, 0.271, -15.206], [-9.476, 0.306, -15.179], [-2.845, 0.249, -15.17], [-16.156, 0.25, -15.127], [-12.809, 0.27, -15.105], [-4.537, 2.024, -14.629], [-1.173, 2.033, -14.581], [-7.771, 2.065, -14.587], [-11.115, 2.047, -14.531], [-14.485, 2.012, -14.488], [-16.155, 3.808, -14.025], [-12.79, 3.845, -14.022], [-9.432, 3.858, -14.064], [-2.917, 3.84, -14.023], [-6.165, 3.85, -14.031], [-7.865, 5.71, -13.482], [-4.592, 5.737, -13.401], [-1.169, 5.535, -13.362], [-11.083, 5.659, -13.354], [-14.487, 5.608, -13.295], [-2.779, 1.388, -12.964], [-9.29, 1.652, -12.829], [-16.234, 1.517, -12.765], [-12.738, 1.561, -12.782], [-6.565, 1.657, -12.48], [-11.01, 3.401, -12.279], [-14.485, 3.325, -12.249], [-4.526, 2.571, -12.298], [-1.3, 3.322, -12.241], [-7.833, 3.596, -12.145], [-6.265, 5.398, -11.807], [-12.734, 5.124, -11.608], [-9.395, 5.304, -11.603], [-3.036, 5.162, -11.607], [-16.199, 5.07, -11.57], [-14.479, 1.239, -11.283], [-10.949, 1.35, -11.262], [-1.344, 1.236, -11.197], [-6.34, 2.771, -9.863], [-8.411, 4.533, -9.408], [-4.154, 4.499, -9.431], [-12.517, 4.612, -9.206], [-16.552, 4.593, -9.179], [-2.0, 3.025, -9.255], [-14.53, 2.995, -9.227], [-10.487, 3.004, -9.175], [-6.223, 1.414, -7.458], [-4.186, 5.875, -7.334], [-8.244, 5.888, -7.302], [0.005, 5.97, -7.184], [-12.466, 5.956, -7.185], [-2.101, 1.33, -7.263], [-10.354, 1.296, -7.227], [-14.535, 1.35, -7.22], [-12.467, 4.554, -5.194], [-8.311, 4.554, -5.194], [-4.156, 4.554, -5.194], [0.0, 4.554, -5.194], [-14.545, 2.951, -5.194], [-10.389, 2.951, -5.194], [-6.233, 2.951, -5.194], [-2.078, 2.951, -5.194], [-12.467, 0.0, -3.117], [-14.545, 1.348, -3.117], [-8.311, 0.0, -3.117], [-10.389, 1.348, -3.117], [-4.156, 0.0, -3.117], [-6.233, 1.348, -3.117], [0.0, 0.0, -3.117], [-2.078, 1.348, -3.117], [-12.467, 4.554, -1.039], [-8.311, 4.554, -1.039], [-4.156, 4.554, -1.039], [0.0, 4.554, -1.039], [-14.545, 2.951, -1.039], [-10.389, 2.951, -1.039], [-6.233, 2.951, -1.039], [-2.078, 2.951, -1.039], [-12.467, 0.0, 1.039], [-14.545, 1.348, 1.039], [-8.311, 0.0, 1.039], [-10.389, 1.348, 1.039], [-4.156, 0.0, 1.039], [-6.233, 1.348, 1.039], [0.0, 0.0, 1.039], [-2.078, 1.348, 1.039], [-12.467, 4.554, 3.117], [-8.311, 4.554, 3.117], [-4.156, 4.554, 3.117], [0.0, 4.554, 3.117], [-14.545, 2.951, 3.117], [-10.389, 2.951, 3.117], [-6.233, 2.951, 3.117], [-2.078, 2.951, 3.117], [-12.467, 0.0, 5.194], [-14.545, 1.348, 5.194], [-8.311, 0.0, 5.194], [-10.389, 1.348, 5.194], [-4.156, 0.0, 5.194], [-6.233, 1.348, 5.194], [0.0, 0.0, 5.194], [-2.078, 1.348, 5.194], [-4.164, 4.53, 7.218], [-16.611, 4.502, 7.221], [-12.469, 4.554, 7.24], [-8.335, 4.512, 7.236], [-2.084, 2.949, 7.274], [-6.249, 2.953, 7.277], [-14.52, 2.897, 7.369], [-10.417, 2.891, 7.374], [-4.205, 5.915, 9.233], [-0.054, 5.87, 9.248], [-8.256, 5.88, 9.274], [-12.474, 5.879, 9.346], [-2.121, 1.32, 9.341], [-6.232, 1.376, 9.367], [-14.617, 1.288, 9.498], [-10.332, 1.278, 9.503], [-12.499, 3.896, 10.756], [-4.215, 4.587, 11.281], [-8.149, 4.479, 11.31], [-0.115, 4.571, 11.322], [-2.164, 2.977, 11.373], [-6.087, 2.754, 11.64], [-10.174, 2.745, 11.792], [-14.86, 2.704, 11.81], [-12.558, 4.022, 13.077], [-7.633, 6.001, 13.328], [-4.416, 5.669, 13.47], [-0.726, 5.631, 13.475], [-14.317, 5.897, 13.708], [-10.856, 5.898, 13.728], [-2.568, 1.734, 13.913], [-6.035, 1.599, 13.906], [-9.231, 1.626, 13.977], [-15.868, 1.631, 14.002], [-12.571, 1.713, 14.051], [-7.62, 3.424, 14.24], [-4.358, 3.401, 14.48], [-10.77, 3.462, 14.515], [-14.331, 3.466, 14.515], [-0.907, 3.413, 14.521], [-2.602, 5.204, 15.033], [-6.118, 5.172, 15.058], [-9.09, 5.203, 15.12], [-12.572, 5.211, 15.203], [-15.911, 5.201, 15.259], [-4.281, 1.094, 15.6], [-0.99, 1.115, 15.65], [-10.89, 1.136, 15.812], [-7.593, 1.185, 15.788], [-14.231, 1.136, 15.828], [-12.56, 2.897, 16.276], [-2.644, 2.971, 16.287], [-5.922, 2.888, 16.308], [-15.93, 2.876, 16.314], [-9.236, 2.888, 16.381], [-4.326, 4.73, 16.758], [-10.869, 4.709, 16.848], [-0.978, 4.69, 16.848], [-14.226, 4.668, 16.896], [-7.591, 4.67, 16.912], [-2.639, 0.556, 17.39], [-5.919, 0.558, 17.426], [-9.235, 0.543, 17.495], [-12.565, 0.547, 17.493], [-15.939, 0.552, 17.45], [-0.972, 2.319, 18.008], [-4.286, 2.318, 17.996], [-7.582, 2.314, 18.089], [-10.919, 2.312, 18.058], [-14.229, 2.32, 18.047], [-2.644, 4.1, 18.543], [-5.912, 4.094, 18.591], [-9.272, 4.091, 18.631], [-12.556, 4.085, 18.595], [-15.919, 4.088, 18.584], [-4.274, 5.864, 19.16], [-7.586, 5.856, 19.198], [-10.923, 5.861, 19.223], [-14.25, 5.853, 19.195], [-0.96, 5.86, 19.159], [-2.617, 1.733, 19.717], [-5.923, 1.736, 19.756], [-9.267, 1.732, 19.792], [-12.587, 1.732, 19.791], [-15.91, 1.729, 19.745], [-4.265, 3.499, 20.293], [-7.599, 3.498, 20.324], [-10.934, 3.499, 20.354], [-14.24, 3.499, 20.322], [-0.956, 3.496, 20.29], [-2.602, 5.268, 20.893], [-5.928, 5.268, 20.917], [-9.264, 5.27, 20.956], [-12.589, 5.268, 20.95], [-15.917, 5.259, 20.926], [-4.265, 1.133, 21.438], [-7.589, 1.138, 21.491], [-10.927, 1.136, 21.521], [-14.264, 1.13, 21.509], [-0.948, 1.135, 21.452], [-5.927, 2.921, 22.038], [-9.263, 2.916, 22.074], [-12.594, 2.898, 22.1], [-15.912, 2.908, 22.051], [-2.611, 2.895, 22.018], [-4.251, 4.688, 22.626], [-7.585, 4.685, 22.656], [-10.929, 4.662, 22.71], [-14.239, 4.672, 22.678], [-0.972, 4.667, 22.655], [-5.899, 0.56, 23.172], [-9.247, 0.561, 23.223], [-12.588, 0.547, 23.243], [-15.954, 0.535, 23.225], [-2.622, 0.572, 23.168]]}}, {"contact_face": "(001)", "contact_strains_percent": [3.6, -1.9], "area_angstrom2": 98.1, "formula": "Al24As49In24Mo20Ni92", "electron_barrier_eV": 0.41, "hole_barrier_eV": 0.95, "interface_energy_J_per_m2": 0.92, "k_mesh": [4, 2, 1], "largest_force_eV_per_angstrom": 0.041, "relaxation_settled": true, "thickest_mixed_layer_angstrom": 0.7, "contact_atoms": 112, "contact_atoms_over_3.6_angstrom_from_the_semiconductors": 64, "structure_from_the_learned_potential": {"lattice_angstrom": [[-8.311, 0.0, 0.0], [-4.156, -11.803, 0.0], [-3.081, 2.215, 37.379]], "species": ["Mo", "Ni", "Ni", "Ni", "Mo", "Ni", "Ni", "Ni", "Ni", "Ni", "Ni", "Ni", "Ni", "Ni", "Ni", "As", "As", "Al", "Al", "Ni", "Ni", "Ni", "Al", "As", "As", "Ni", "Ni", "Al", "Ni", "As", "As", "As", "In", "In", "As", "In", "In", "Al", "Al", "Al", "Al", "As", "As", "As", "As", "As", "As", "As", "As", "In", "In", "In", "In", "Al", "As", "Al", "As", "Al", "As", "Al", "As", "As", "As", "As", "As", "In", "In", "In", "In", "Al", "As", "Al", "As", "Al", "As", "Al", "As", "As", "As", "As", "As", "In", "In", "In", "In", "Al", "As", "Al", "As", "Al", "As", "Al", "As", "As", "As", "In", "As", "As", "In", "In", "In", "Al", "As", "Al", "As", "As", "As", "Al", "Al", "In", "In", "As", "In", "In", "Ni", "As", "As", "As", "As", "Ni", "Ni", "Ni", "Ni", "Ni", "Ni", "Ni", "Ni", "Ni", "Mo", "Ni", "Ni", "Mo", "Ni", "Mo", "Ni", "Ni", "Ni", "Mo", "Ni", "Ni", "Ni", "Mo", "Ni", "Mo", "Ni", "Ni", "Ni", "Ni", "Ni", "Mo", "Mo", "Mo", "Ni", "Ni", "Ni", "Ni", "Ni", "Ni", "Ni", "Ni", "Ni", "Ni", "Ni", "Ni", "Mo", "Mo", "Mo", "Ni", "Ni", "Ni", "Ni", "Ni", "Ni", "Ni", "Ni", "Ni", "Ni", "Ni", "Ni", "Mo", "Mo", "Mo", "Ni", "Ni", "Ni", "Ni", "Ni", "Ni", "Ni", "Ni", "Ni", "Ni", "Ni", "Ni", "Mo", "Mo", "Mo", "Ni", "Ni", "Ni", "Ni", "Ni", "Ni", "Ni", "Ni", "Ni", "Ni", "Ni", "Ni"], "cartesian_positions_angstrom": [[-9.043, -10.494, -13.483], [-5.816, -4.318, -13.496], [-4.967, -6.545, -13.447], [-8.281, -5.012, -13.454], [-9.158, -2.663, -13.439], [-7.427, -7.387, -13.398], [-3.299, -3.482, -13.426], [-2.446, -5.69, -13.366], [-4.103, -1.026, -13.384], [-4.061, -8.875, -13.336], [-6.689, -1.798, -13.36], [-6.631, -9.673, -13.354], [-9.906, -8.105, -13.309], [-1.673, -0.283, -13.232], [-11.575, -11.26, -13.204], [-5.006, -2.726, -12.065], [-5.058, -10.328, -11.777], [-3.298, -7.132, -11.796], [-6.79, -5.874, -11.708], [-9.105, -6.492, -11.623], [-7.331, -3.488, -11.711], [-5.662, -8.026, -11.595], [-8.332, -1.051, -11.538], [-1.506, -4.269, -11.572], [-10.485, -9.759, -11.608], [-2.658, -1.958, -11.554], [-8.179, -8.938, -11.537], [-7.594, -11.414, -11.446], [-4.658, -5.033, -11.348], [-4.521, -6.963, -9.604], [-8.608, -7.152, -9.448], [-4.041, -1.218, -9.415], [-6.656, -8.994, -9.431], [-6.008, -3.187, -9.416], [-8.038, -1.46, -9.163], [-1.947, -2.852, -9.164], [-10.716, -8.676, -9.096], [-8.357, -5.934, -7.288], [-4.248, -5.922, -7.269], [-4.024, -0.001, -7.27], [-8.226, 0.009, -7.229], [-6.139, -10.418, -7.314], [-2.14, -4.61, -7.278], [-10.322, -10.477, -7.256], [-6.277, -4.589, -7.24], [-8.311, -7.249, -5.194], [-4.156, -7.249, -5.194], [-4.156, -1.348, -5.194], [-8.311, -1.348, -5.194], [-10.389, -8.852, -5.194], [-6.233, -8.852, -5.194], [-6.233, -2.951, -5.194], [-2.078, -2.951, -5.194], [-8.311, -5.901, -3.117], [-10.389, -10.455, -3.117], [-4.156, -5.901, -3.117], [-6.233, -10.455, -3.117], [-4.156, 0.0, -3.117], [-6.233, -4.554, -3.117], [0.0, 0.0, -3.117], [-2.078, -4.554, -3.117], [-8.311, -7.249, -1.039], [-4.156, -7.249, -1.039], [-4.156, -1.348, -1.039], [-8.311, -1.348, -1.039], [-10.389, -8.852, -1.039], [-6.233, -8.852, -1.039], [-6.233, -2.951, -1.039], [-2.078, -2.951, -1.039], [-8.311, -5.901, 1.039], [-10.389, -10.455, 1.039], [-4.156, -5.901, 1.039], [-6.233, -10.455, 1.039], [-4.156, 0.0, 1.039], [-6.233, -4.554, 1.039], [0.0, 0.0, 1.039], [-2.078, -4.554, 1.039], [-8.311, -7.249, 3.117], [-4.156, -7.249, 3.117], [-4.156, -1.348, 3.117], [-8.311, -1.348, 3.117], [-10.389, -8.852, 3.117], [-6.233, -8.852, 3.117], [-6.233, -2.951, 3.117], [-2.078, -2.951, 3.117], [-8.311, -5.901, 5.194], [-10.389, -10.455, 5.194], [-4.156, -5.901, 5.194], [-6.233, -10.455, 5.194], [-4.156, 0.0, 5.194], [-6.233, -4.554, 5.194], [0.0, 0.0, 5.194], [-2.078, -4.554, 5.194], [-4.196, -1.436, 7.173], [-8.33, -7.26, 7.299], [-2.021, -2.85, 7.159], [-8.255, -1.3, 7.338], [-4.162, -7.182, 7.378], [-10.437, -8.81, 7.232], [-6.219, -8.796, 7.254], [-6.267, -3.004, 7.263], [-4.172, -0.152, 9.211], [-2.094, -4.446, 9.183], [-8.375, -5.812, 9.298], [-6.284, -10.573, 9.24], [-10.312, -10.459, 9.288], [-6.231, -4.6, 9.332], [-8.268, 0.073, 9.441], [-4.077, -5.953, 9.629], [-6.674, -3.036, 11.399], [-1.451, -3.263, 11.415], [-4.369, -1.331, 11.483], [-10.431, -9.134, 11.53], [-7.107, -10.241, 11.657], [-3.261, -6.748, 11.812], [-8.879, -6.193, 11.824], [-5.57, -7.526, 11.849], [-8.125, -0.244, 12.054], [-4.043, -4.537, 12.171], [-6.307, -1.217, 13.318], [-3.104, -2.707, 13.34], [-7.213, -6.726, 13.458], [-8.862, -1.973, 13.457], [-2.201, -5.142, 13.492], [-9.74, -7.515, 13.509], [-11.281, -10.598, 13.549], [-8.849, -9.843, 13.565], [-5.563, -11.359, 13.57], [-8.033, -4.379, 13.585], [-6.299, -9.02, 13.652], [-5.599, -3.619, 13.636], [-3.861, -0.328, 13.656], [-4.821, -6.027, 13.675], [-3.899, -8.332, 13.678], [-1.402, -3.54, 15.208], [-4.726, -1.982, 15.234], [-2.211, -1.216, 15.236], [-8.009, -0.434, 15.273], [-7.195, -2.74, 15.251], [-9.718, -11.429, 15.273], [-8.892, -5.939, 15.278], [-3.848, -4.331, 15.288], [-3.031, -6.718, 15.29], [-8.04, -8.268, 15.322], [-10.47, -9.082, 15.314], [-6.416, -5.176, 15.319], [-7.154, -10.588, 15.341], [-4.706, -9.885, 15.358], [-5.578, -7.509, 15.384], [-3.858, -8.282, 17.069], [-8.051, -4.336, 17.022], [-3.875, -0.417, 17.039], [-5.545, -3.551, 17.002], [-5.546, -11.454, 17.037], [-9.706, -7.487, 17.054], [-4.699, -5.914, 17.023], [-8.868, -1.995, 17.004], [-8.866, -9.865, 17.055], [-2.199, -5.128, 17.018], [-6.355, -1.204, 17.025], [-6.362, -9.076, 17.088], [-3.035, -2.76, 17.009], [-11.344, -10.646, 17.045], [-7.214, -6.703, 17.064], [-8.036, -0.423, 18.777], [-8.029, -8.279, 18.797], [-3.879, -4.344, 18.767], [-5.541, -7.485, 18.783], [-1.393, -3.552, 18.764], [-9.708, -11.428, 18.789], [-4.714, -9.871, 18.787], [-8.873, -5.921, 18.774], [-4.712, -1.992, 18.774], [-10.506, -9.074, 18.804], [-6.361, -5.138, 18.759], [-2.204, -1.212, 18.772], [-3.036, -6.696, 18.789], [-7.19, -2.77, 18.759], [-7.189, -10.643, 18.784], [-8.027, -4.361, 20.518], [-3.87, -0.399, 20.516], [-3.878, -8.286, 20.522], [-5.561, -11.429, 20.525], [-9.681, -7.477, 20.541], [-5.556, -3.565, 20.5], [-8.873, -2.004, 20.514], [-8.845, -9.858, 20.536], [-4.736, -5.929, 20.523], [-6.37, -1.213, 20.521], [-6.352, -9.068, 20.537], [-2.21, -5.146, 20.499], [-11.362, -10.636, 20.535], [-7.182, -6.699, 20.542], [-3.033, -2.774, 20.509], [-8.021, -8.272, 22.288], [-3.889, -4.362, 22.24], [-8.047, -0.434, 22.228], [-1.422, -3.591, 22.212], [-9.712, -11.411, 22.267], [-5.548, -7.483, 22.295], [-8.858, -5.913, 22.272], [-4.728, -1.997, 22.202], [-4.739, -9.876, 22.292], [-6.338, -5.132, 22.295], [-2.218, -1.206, 22.25], [-10.463, -9.079, 22.257], [-7.184, -2.8, 22.232], [-7.194, -10.592, 22.314], [-3.021, -6.694, 22.248]]}, "structure_relaxed_in_r2scan": {"lattice_angstrom": [[-8.311, 0.0, 0.0], [-4.156, -11.803, 0.0], [-3.092, 2.217, 37.396]], "species": ["Mo", "Ni", "Ni", "Ni", "Mo", "Ni", "Ni", "Ni", "Ni", "Ni", "Ni", "Ni", "Ni", "Ni", "Ni", "As", "As", "Al", "Al", "Ni", "Ni", "Ni", "Al", "As", "As", "Ni", "Ni", "Al", "Ni", "As", "As", "As", "In", "In", "As", "In", "In", "Al", "Al", "Al", "Al", "As", "As", "As", "As", "As", "As", "As", "As", "In", "In", "In", "In", "Al", "As", "Al", "As", "Al", "As", "Al", "As", "As", "As", "As", "As", "In", "In", "In", "In", "Al", "As", "Al", "As", "Al", "As", "Al", "As", "As", "As", "As", "As", "In", "In", "In", "In", "Al", "As", "Al", "As", "Al", "As", "Al", "As", "As", "As", "In", "As", "As", "In", "In", "In", "Al", "As", "Al", "As", "As", "As", "Al", "Al", "In", "In", "As", "In", "In", "Ni", "As", "As", "As", "As", "Ni", "Ni", "Ni", "Ni", "Ni", "Ni", "Ni", "Ni", "Ni", "Mo", "Ni", "Ni", "Mo", "Ni", "Mo", "Ni", "Ni", "Ni", "Mo", "Ni", "Ni", "Ni", "Mo", "Ni", "Mo", "Ni", "Ni", "Ni", "Ni", "Ni", "Mo", "Mo", "Mo", "Ni", "Ni", "Ni", "Ni", "Ni", "Ni", "Ni", "Ni", "Ni", "Ni", "Ni", "Ni", "Mo", "Mo", "Mo", "Ni", "Ni", "Ni", "Ni", "Ni", "Ni", "Ni", "Ni", "Ni", "Ni", "Ni", "Ni", "Mo", "Mo", "Mo", "Ni", "Ni", "Ni", "Ni", "Ni", "Ni", "Ni", "Ni", "Ni", "Ni", "Ni", "Ni", "Mo", "Mo", "Mo", "Ni", "Ni", "Ni", "Ni", "Ni", "Ni", "Ni", "Ni", "Ni", "Ni", "Ni", "Ni"], "cartesian_positions_angstrom": [[-9.02, -10.485, -13.48], [-5.808, -4.34, -13.525], [-4.958, -6.551, -13.464], [-8.289, -5.036, -13.47], [-9.124, -2.657, -13.455], [-7.417, -7.403, -13.411], [-3.261, -3.47, -13.421], [-2.459, -5.688, -13.367], [-4.078, -1.014, -13.375], [-4.035, -8.858, -13.349], [-6.676, -1.792, -13.359], [-6.63, -9.668, -13.384], [-9.871, -8.102, -13.314], [-1.669, -0.294, -13.24], [-11.584, -11.253, -13.202], [-5.005, -2.744, -12.086], [-5.065, -10.343, -11.816], [-3.284, -7.138, -11.803], [-6.788, -5.896, -11.746], [-9.106, -6.482, -11.606], [-7.305, -3.511, -11.736], [-5.645, -8.036, -11.602], [-8.308, -1.07, -11.538], [-1.486, -4.244, -11.593], [-10.513, -9.743, -11.632], [-2.669, -1.941, -11.53], [-8.176, -8.956, -11.536], [-7.566, -11.402, -11.429], [-4.678, -5.036, -11.338], [-4.538, -6.931, -9.624], [-8.624, -7.176, -9.442], [-4.054, -1.224, -9.408], [-6.643, -8.988, -9.445], [-6.023, -3.17, -9.429], [-8.066, -1.456, -9.149], [-1.963, -2.864, -9.162], [-10.749, -8.669, -9.114], [-8.369, -5.937, -7.304], [-4.259, -5.927, -7.29], [-4.029, 0.002, -7.28], [-8.237, 0.02, -7.232], [-6.15, -10.405, -7.306], [-2.154, -4.613, -7.261], [-10.328, -10.472, -7.255], [-6.29, -4.586, -7.239], [-8.311, -7.249, -5.194], [-4.156, -7.249, -5.194], [-4.156, -1.348, -5.194], [-8.311, -1.348, -5.194], [-10.389, -8.852, -5.194], [-6.233, -8.852, -5.194], [-6.233, -2.951, -5.194], [-2.078, -2.951, -5.194], [-8.311, -5.901, -3.117], [-10.389, -10.455, -3.117], [-4.156, -5.901, -3.117], [-6.233, -10.455, -3.117], [-4.156, 0.0, -3.117], [-6.233, -4.554, -3.117], [0.0, 0.0, -3.117], [-2.078, -4.554, -3.117], [-8.311, -7.249, -1.039], [-4.156, -7.249, -1.039], [-4.156, -1.348, -1.039], [-8.311, -1.348, -1.039], [-10.389, -8.852, -1.039], [-6.233, -8.852, -1.039], [-6.233, -2.951, -1.039], [-2.078, -2.951, -1.039], [-8.311, -5.901, 1.039], [-10.389, -10.455, 1.039], [-4.156, -5.901, 1.039], [-6.233, -10.455, 1.039], [-4.156, 0.0, 1.039], [-6.233, -4.554, 1.039], [0.0, 0.0, 1.039], [-2.078, -4.554, 1.039], [-8.311, -7.249, 3.117], [-4.156, -7.249, 3.117], [-4.156, -1.348, 3.117], [-8.311, -1.348, 3.117], [-10.389, -8.852, 3.117], [-6.233, -8.852, 3.117], [-6.233, -2.951, 3.117], [-2.078, -2.951, 3.117], [-8.311, -5.901, 5.194], [-10.389, -10.455, 5.194], [-4.156, -5.901, 5.194], [-6.233, -10.455, 5.194], [-4.156, 0.0, 5.194], [-6.233, -4.554, 5.194], [0.0, 0.0, 5.194], [-2.078, -4.554, 5.194], [-4.202, -1.445, 7.158], [-8.333, -7.262, 7.289], [-2.02, -2.854, 7.176], [-8.261, -1.284, 7.345], [-4.167, -7.187, 7.368], [-10.435, -8.816, 7.24], [-6.226, -8.809, 7.272], [-6.284, -2.997, 7.262], [-4.18, -0.166, 9.21], [-2.09, -4.455, 9.188], [-8.379, -5.824, 9.31], [-6.296, -10.585, 9.237], [-10.309, -10.456, 9.284], [-6.239, -4.605, 9.299], [-8.27, 0.094, 9.474], [-4.092, -5.934, 9.621], [-6.695, -3.087, 11.394], [-1.48, -3.259, 11.438], [-4.352, -1.348, 11.475], [-10.41, -9.13, 11.535], [-7.096, -10.223, 11.663], [-3.242, -6.721, 11.784], [-8.852, -6.201, 11.834], [-5.578, -7.515, 11.858], [-8.128, -0.242, 12.067], [-4.051, -4.543, 12.197], [-6.312, -1.224, 13.315], [-3.092, -2.703, 13.364], [-7.222, -6.733, 13.483], [-8.86, -1.992, 13.473], [-2.188, -5.138, 13.508], [-9.718, -7.502, 13.528], [-11.27, -10.595, 13.54], [-8.846, -9.83, 13.559], [-5.571, -11.36, 13.561], [-8.028, -4.374, 13.59], [-6.297, -9.003, 13.651], [-5.612, -3.621, 13.623], [-3.857, -0.322, 13.648], [-4.82, -6.05, 13.685], [-3.871, -8.332, 13.669], [-1.387, -3.538, 15.223], [-4.744, -1.976, 15.216], [-2.227, -1.214, 15.239], [-8.001, -0.429, 15.269], [-7.202, -2.749, 15.257], [-9.698, -11.425, 15.266], [-8.889, -5.927, 15.288], [-3.851, -4.33, 15.296], [-3.034, -6.721, 15.291], [-8.041, -8.267, 15.335], [-10.479, -9.082, 15.312], [-6.429, -5.17, 15.328], [-7.158, -10.592, 15.325], [-4.696, -9.884, 15.343], [-5.566, -7.516, 15.39], [-3.854, -8.288, 17.066], [-8.043, -4.334, 17.031], [-3.872, -0.416, 17.034], [-5.53, -3.546, 17.011], [-5.527, -11.444, 17.037], [-9.694, -7.486, 17.059], [-4.695, -5.911, 17.022], [-8.864, -1.986, 17.007], [-8.862, -9.863, 17.056], [-2.207, -5.133, 17.028], [-6.359, -1.208, 17.029], [-6.371, -9.087, 17.087], [-3.033, -2.762, 17.016], [-11.34, -10.654, 17.05], [-7.213, -6.71, 17.064], [-8.034, -0.424, 18.78], [-8.024, -8.277, 18.804], [-3.879, -4.347, 18.769], [-5.527, -7.487, 18.783], [-1.38, -3.543, 18.774], [-9.693, -11.425, 18.798], [-4.702, -9.861, 18.791], [-8.868, -5.913, 18.779], [-4.705, -1.983, 18.78], [-10.513, -9.076, 18.809], [-6.37, -5.139, 18.76], [-2.21, -1.208, 18.776], [-3.041, -6.71, 18.792], [-7.193, -2.776, 18.768], [-7.192, -10.653, 18.79], [-8.029, -4.357, 20.539], [-3.867, -0.399, 20.522], [-3.879, -8.288, 20.528], [-5.544, -11.424, 20.534], [-9.673, -7.466, 20.545], [-5.55, -3.559, 20.503], [-8.864, -1.998, 20.532], [-8.845, -9.849, 20.545], [-4.743, -5.927, 20.521], [-6.376, -1.213, 20.526], [-6.358, -9.07, 20.541], [-2.221, -5.151, 20.5], [-11.365, -10.642, 20.542], [-7.176, -6.7, 20.545], [-3.038, -2.774, 20.506], [-8.023, -8.27, 22.282], [-3.888, -4.362, 22.232], [-8.039, -0.42, 22.24], [-1.431, -3.597, 22.21], [-9.698, -11.404, 22.278], [-5.535, -7.483, 22.308], [-8.842, -5.924, 22.279], [-4.724, -1.991, 22.215], [-4.735, -9.864, 22.316], [-6.337, -5.128, 22.301], [-2.222, -1.207, 22.258], [-10.478, -9.073, 22.262], [-7.172, -2.792, 22.246], [-7.194, -10.593, 22.318], [-3.034, -6.697, 22.248]]}}, {"contact_face": "(001)", "contact_strains_percent": [4.1, -2.3], "area_angstrom2": 98.1, "formula": "Al28As53In25Mo24Ni98", "electron_barrier_eV": 0.44, "hole_barrier_eV": 0.92, "interface_energy_J_per_m2": 0.92, "rough_electron_barriers_at_the_semiconductors_upper_and_lower_faces_from_the_field_in_its_middle_eV": [0.54, 0.34], "k_mesh": [4, 2, 1], "largest_force_eV_per_angstrom": 0.052, "relaxation_settled": true, "thickest_mixed_layer_angstrom": 0.6, "contact_atoms": 122, "contact_atoms_over_3.6_angstrom_from_the_semiconductors": 73, "structure_from_the_learned_potential": {"lattice_angstrom": [[0.0, 5.901, 0.0], [-16.622, 0.0, 0.0], [4.873, 2.254, 40.894]], "species": ["Ni", "Ni", "Ni", "Ni", "Ni", "Mo", "Ni", "Ni", "Ni", "Mo", "Ni", "Ni", "Ni", "Mo", "Ni", "Mo", "Ni", "Mo", "Mo", "Ni", "Ni", "Ni", "Ni", "Ni", "Ni", "Ni", "Ni", "Ni", "Ni", "Ni", "As", "Al", "As", "As", "Al", "Al", "Al", "As", "Ni", "In", "As", "As", "As", "In", "As", "In", "In", "In", "Al", "Al", "Al", "Al", "As", "As", "As", "As", "As", "As", "As", "As", "In", "In", "In", "In", "Al", "As", "Al", "As", "Al", "As", "Al", "As", "As", "As", "As", "As", "In", "In", "In", "In", "Al", "As", "Al", "As", "Al", "As", "Al", "As", "As", "As", "As", "As", "In", "In", "In", "In", "Al", "As", "Al", "As", "Al", "As", "Al", "As", "As", "As", "As", "As", "In", "In", "In", "In", "Al", "As", "Al", "Al", "As", "Al", "As", "As", "In", "In", "In", "As", "As", "As", "As", "In", "Ni", "Al", "As", "Al", "As", "Al", "As", "Al", "As", "As", "Ni", "Ni", "Ni", "Ni", "Ni", "Ni", "Ni", "Ni", "Mo", "Ni", "Ni", "Ni", "Ni", "Mo", "Mo", "Ni", "Ni", "Mo", "Ni", "Ni", "Ni", "Ni", "Ni", "Ni", "Mo", "Ni", "Mo", "Ni", "Ni", "Ni", "Ni", "Ni", "Ni", "Mo", "Mo", "Mo", "Ni", "Ni", "Ni", "Ni", "Ni", "Ni", "Ni", "Ni", "Ni", "Ni", "Ni", "Ni", "Mo", "Mo", "Mo", "Ni", "Ni", "Ni", "Ni", "Ni", "Ni", "Ni", "Ni", "Ni", "Ni", "Ni", "Ni", "Mo", "Mo", "Mo", "Ni", "Ni", "Ni", "Ni", "Ni", "Ni", "Ni", "Ni", "Ni", "Ni", "Ni", "Ni", "Mo", "Mo", "Mo", "Ni", "Ni", "Ni", "Ni", "Ni", "Ni", "Ni", "Ni", "Ni"], "cartesian_positions_angstrom": [[-9.979, 2.129, -15.144], [-12.08, 3.333, -15.12], [-6.542, 3.422, -15.148], [-3.252, 4.583, -15.137], [-4.346, 2.2, -15.143], [-5.445, 5.746, -15.161], [-7.718, 0.971, -15.116], [-1.025, 3.323, -15.081], [-2.144, 0.971, -15.087], [-11.043, 5.678, -15.077], [-15.487, 2.1, -15.037], [-8.82, 4.538, -15.07], [-14.354, 4.512, -15.034], [-16.551, 5.668, -15.056], [-13.244, 0.968, -15.018], [-8.296, 2.744, -13.492], [-6.02, 1.65, -13.522], [-2.708, 2.777, -13.441], [-13.725, 2.797, -13.38], [-4.843, 4.002, -13.384], [-1.664, 5.079, -13.332], [-12.685, 5.038, -13.332], [-16.034, 3.837, -13.318], [-9.347, 0.389, -13.341], [-7.127, 5.188, -13.338], [-11.585, 1.548, -13.293], [-3.851, 0.449, -13.296], [-10.493, 3.935, -13.252], [-14.84, 0.315, -13.194], [-0.53, 1.494, -13.238], [-6.448, 3.354, -11.94], [-16.588, 5.454, -11.689], [-15.469, 2.057, -11.705], [-9.957, 1.959, -11.7], [-8.842, 4.776, -11.646], [-3.346, 4.69, -11.611], [-12.97, 0.704, -11.544], [-2.229, 1.18, -11.56], [-12.197, 3.127, -11.376], [-5.863, 0.452, -11.274], [-12.475, 4.897, -9.64], [-16.573, 4.597, -9.348], [-4.114, 4.454, -9.256], [-14.404, 3.059, -9.413], [-8.366, 4.508, -9.224], [-1.963, 2.871, -9.346], [-6.236, 2.864, -9.274], [-10.506, 2.993, -9.24], [-12.508, 5.868, -7.288], [-16.583, 5.91, -7.269], [-4.105, 5.883, -7.251], [-8.357, 5.918, -7.238], [-14.514, 1.399, -7.353], [-10.455, 1.324, -7.257], [-2.038, 1.317, -7.255], [-6.23, 1.274, -7.226], [-12.467, 4.554, -5.194], [-8.311, 4.554, -5.194], [-4.156, 4.554, -5.194], [0.0, 4.554, -5.194], [-14.545, 2.951, -5.194], [-10.389, 2.951, -5.194], [-6.233, 2.951, -5.194], [-2.078, 2.951, -5.194], [-12.467, 0.0, -3.117], [-14.545, 1.348, -3.117], [-8.311, 0.0, -3.117], [-10.389, 1.348, -3.117], [-4.156, 0.0, -3.117], [-6.233, 1.348, -3.117], [0.0, 0.0, -3.117], [-2.078, 1.348, -3.117], [-12.467, 4.554, -1.039], [-8.311, 4.554, -1.039], [-4.156, 4.554, -1.039], [0.0, 4.554, -1.039], [-14.545, 2.951, -1.039], [-10.389, 2.951, -1.039], [-6.233, 2.951, -1.039], [-2.078, 2.951, -1.039], [-12.467, 0.0, 1.039], [-14.545, 1.348, 1.039], [-8.311, 0.0, 1.039], [-10.389, 1.348, 1.039], [-4.156, 0.0, 1.039], [-6.233, 1.348, 1.039], [0.0, 0.0, 1.039], [-2.078, 1.348, 1.039], [-12.467, 4.554, 3.117], [-8.311, 4.554, 3.117], [-4.156, 4.554, 3.117], [0.0, 4.554, 3.117], [-14.545, 2.951, 3.117], [-10.389, 2.951, 3.117], [-6.233, 2.951, 3.117], [-2.078, 2.951, 3.117], [-12.467, 0.0, 5.194], [-14.545, 1.348, 5.194], [-8.311, 0.0, 5.194], [-10.389, 1.348, 5.194], [-4.156, 0.0, 5.194], [-6.233, 1.348, 5.194], [0.0, 0.0, 5.194], [-2.078, 1.348, 5.194], [-16.63, 4.499, 7.237], [-12.457, 4.54, 7.281], [-4.226, 4.59, 7.283], [-8.25, 4.542, 7.283], [-2.161, 3.007, 7.21], [-14.526, 2.942, 7.247], [-10.346, 2.965, 7.255], [-6.223, 2.865, 7.374], [-0.095, 5.93, 9.212], [-2.144, 1.311, 9.218], [-12.46, 5.901, 9.342], [-8.137, 5.944, 9.326], [-10.325, 1.222, 9.264], [-4.303, 5.951, 9.361], [-14.588, 1.28, 9.314], [-6.232, 1.53, 9.665], [-10.158, 2.974, 11.112], [-2.094, 2.979, 11.171], [-14.64, 3.063, 11.191], [-12.386, 4.362, 11.265], [-4.196, 4.432, 11.298], [-0.033, 4.796, 11.383], [-8.205, 4.646, 11.41], [-6.239, 2.96, 12.328], [-1.112, 3.741, 13.504], [-3.402, 4.889, 13.582], [-2.326, 1.524, 13.572], [-16.583, 5.916, 13.618], [-13.173, 1.128, 13.635], [-12.289, 4.128, 13.68], [-5.788, 0.269, 13.685], [-8.808, 5.164, 13.743], [-15.518, 2.778, 13.728], [-9.88, 2.53, 13.77], [-14.977, 0.869, 15.187], [-3.962, 0.873, 15.167], [-1.727, 5.555, 15.252], [-2.888, 3.227, 15.248], [-10.552, 4.428, 15.281], [-13.865, 3.241, 15.288], [-8.294, 3.29, 15.286], [-5.114, 4.434, 15.286], [-6.168, 2.15, 15.304], [-9.427, 0.89, 15.36], [-16.106, 4.396, 15.36], [-12.754, 5.596, 15.401], [-7.234, 5.633, 15.413], [-11.677, 2.023, 15.457], [-0.644, 2.049, 15.43], [-4.49, 2.655, 17.012], [-0.042, 0.265, 17.018], [-3.414, 4.987, 17.04], [-12.223, 3.83, 17.057], [-5.556, 0.342, 17.046], [-1.195, 3.818, 17.04], [-2.353, 1.412, 17.038], [-7.784, 1.508, 17.078], [-11.104, 0.276, 17.088], [-14.452, 4.998, 17.097], [-15.528, 2.639, 17.091], [-8.897, 5.029, 17.117], [-6.705, 3.868, 17.092], [-9.946, 2.688, 17.108], [-13.401, 1.447, 17.121], [-15.04, 0.86, 18.823], [-9.448, 0.894, 18.823], [-3.94, 0.874, 18.818], [-0.63, 2.045, 18.801], [-11.668, 2.062, 18.829], [-6.128, 2.072, 18.835], [-13.888, 3.245, 18.821], [-8.336, 3.254, 18.849], [-2.845, 3.23, 18.786], [-16.149, 4.403, 18.802], [-10.585, 4.418, 18.832], [-5.055, 4.429, 18.806], [-12.767, 5.603, 18.825], [-7.215, 5.631, 18.823], [-1.71, 5.591, 18.783], [-1.172, 3.824, 20.542], [-12.228, 3.831, 20.563], [-6.691, 3.84, 20.578], [-3.378, 5.01, 20.556], [-14.457, 5.008, 20.557], [-8.905, 5.016, 20.578], [-0.067, 0.282, 20.551], [-11.119, 0.29, 20.562], [-5.595, 0.286, 20.577], [-2.292, 1.464, 20.548], [-13.358, 1.468, 20.551], [-7.821, 1.466, 20.578], [-15.553, 2.649, 20.544], [-9.997, 2.654, 20.569], [-4.462, 2.659, 20.568], [-3.929, 0.883, 22.301], [-14.996, 0.891, 22.289], [-9.471, 0.87, 22.325], [-6.155, 2.055, 22.313], [-0.607, 2.066, 22.287], [-11.672, 2.058, 22.31], [-2.825, 3.244, 22.307], [-13.888, 3.242, 22.293], [-8.377, 3.228, 22.319], [-5.06, 4.415, 22.321], [-16.134, 4.421, 22.288], [-10.593, 4.412, 22.319], [-1.698, 5.607, 22.298], [-12.757, 5.608, 22.303], [-7.245, 5.594, 22.334], [-6.738, 3.797, 24.052], [-1.159, 3.85, 24.038], [-12.23, 3.815, 24.07], [-8.937, 4.983, 24.077], [-3.379, 5.019, 24.037], [-14.43, 5.025, 24.018], [-5.583, 0.294, 24.045], [-0.03, 0.307, 24.013], [-11.123, 0.277, 24.081], [-7.841, 1.449, 24.078], [-2.291, 1.477, 24.039], [-13.339, 1.471, 24.053], [-4.482, 2.644, 24.046], [-15.527, 2.68, 24.017], [-10.008, 2.636, 24.09]]}, "structure_relaxed_in_r2scan": {"lattice_angstrom": [[0.0, 5.901, 0.0], [-16.622, 0.0, 0.0], [4.878, 2.247, 40.887]], "species": ["Ni", "Ni", "Ni", "Ni", "Ni", "Mo", "Ni", "Ni", "Ni", "Mo", "Ni", "Ni", "Ni", "Mo", "Ni", "Mo", "Ni", "Mo", "Mo", "Ni", "Ni", "Ni", "Ni", "Ni", "Ni", "Ni", "Ni", "Ni", "Ni", "Ni", "As", "Al", "As", "As", "Al", "Al", "Al", "As", "Ni", "In", "As", "As", "As", "In", "As", "In", "In", "In", "Al", "Al", "Al", "Al", "As", "As", "As", "As", "As", "As", "As", "As", "In", "In", "In", "In", "Al", "As", "Al", "As", "Al", "As", "Al", "As", "As", "As", "As", "As", "In", "In", "In", "In", "Al", "As", "Al", "As", "Al", "As", "Al", "As", "As", "As", "As", "As", "In", "In", "In", "In", "Al", "As", "Al", "As", "Al", "As", "Al", "As", "As", "As", "As", "As", "In", "In", "In", "In", "Al", "As", "Al", "Al", "As", "Al", "As", "As", "In", "In", "In", "As", "As", "As", "As", "In", "Ni", "Al", "As", "Al", "As", "Al", "As", "Al", "As", "As", "Ni", "Ni", "Ni", "Ni", "Ni", "Ni", "Ni", "Ni", "Mo", "Ni", "Ni", "Ni", "Ni", "Mo", "Mo", "Ni", "Ni", "Mo", "Ni", "Ni", "Ni", "Ni", "Ni", "Ni", "Mo", "Ni", "Mo", "Ni", "Ni", "Ni", "Ni", "Ni", "Ni", "Mo", "Mo", "Mo", "Ni", "Ni", "Ni", "Ni", "Ni", "Ni", "Ni", "Ni", "Ni", "Ni", "Ni", "Ni", "Mo", "Mo", "Mo", "Ni", "Ni", "Ni", "Ni", "Ni", "Ni", "Ni", "Ni", "Ni", "Ni", "Ni", "Ni", "Mo", "Mo", "Mo", "Ni", "Ni", "Ni", "Ni", "Ni", "Ni", "Ni", "Ni", "Ni", "Ni", "Ni", "Ni", "Mo", "Mo", "Mo", "Ni", "Ni", "Ni", "Ni", "Ni", "Ni", "Ni", "Ni", "Ni"], "cartesian_positions_angstrom": [[-9.993, 2.144, -15.124], [-12.084, 3.347, -15.096], [-6.556, 3.432, -15.152], [-3.245, 4.581, -15.148], [-4.351, 2.223, -15.135], [-5.444, 5.763, -15.162], [-7.724, 0.988, -15.112], [-1.029, 3.335, -15.072], [-2.163, 0.985, -15.073], [-11.057, 5.676, -15.085], [-15.48, 2.102, -15.028], [-8.836, 4.536, -15.07], [-14.347, 4.493, -14.997], [-16.553, 5.663, -15.052], [-13.242, 0.994, -15.009], [-8.293, 2.755, -13.511], [-6.032, 1.667, -13.539], [-2.703, 2.797, -13.45], [-13.731, 2.777, -13.352], [-4.849, 4.029, -13.41], [-1.677, 5.098, -13.302], [-12.688, 5.038, -13.304], [-16.028, 3.849, -13.305], [-9.358, 0.419, -13.337], [-7.139, 5.177, -13.362], [-11.609, 1.517, -13.274], [-3.862, 0.469, -13.289], [-10.478, 3.95, -13.225], [-14.831, 0.344, -13.202], [-0.535, 1.504, -13.271], [-6.431, 3.37, -11.945], [-16.568, 5.466, -11.69], [-15.523, 2.056, -11.697], [-9.981, 2.015, -11.713], [-8.831, 4.799, -11.647], [-3.383, 4.687, -11.612], [-12.981, 0.708, -11.509], [-2.234, 1.186, -11.586], [-12.207, 3.13, -11.337], [-5.891, 0.477, -11.297], [-12.457, 4.921, -9.631], [-16.554, 4.575, -9.358], [-4.093, 4.41, -9.254], [-14.361, 3.057, -9.455], [-8.36, 4.48, -9.228], [-1.933, 2.836, -9.344], [-6.22, 2.814, -9.312], [-10.508, 2.983, -9.233], [-12.507, 5.869, -7.299], [-16.572, 5.904, -7.286], [-4.106, 5.871, -7.271], [-8.348, 5.912, -7.255], [-14.509, 1.409, -7.358], [-10.45, 1.318, -7.243], [-2.032, 1.299, -7.238], [-6.225, 1.275, -7.209], [-12.467, 4.554, -5.194], [-8.311, 4.554, -5.194], [-4.156, 4.554, -5.194], [0.0, 4.554, -5.194], [-14.545, 2.951, -5.194], [-10.389, 2.951, -5.194], [-6.233, 2.951, -5.194], [-2.078, 2.951, -5.194], [-12.467, 0.0, -3.117], [-14.545, 1.348, -3.117], [-8.311, 0.0, -3.117], [-10.389, 1.348, -3.117], [-4.156, 0.0, -3.117], [-6.233, 1.348, -3.117], [0.0, 0.0, -3.117], [-2.078, 1.348, -3.117], [-12.467, 4.554, -1.039], [-8.311, 4.554, -1.039], [-4.156, 4.554, -1.039], [0.0, 4.554, -1.039], [-14.545, 2.951, -1.039], [-10.389, 2.951, -1.039], [-6.233, 2.951, -1.039], [-2.078, 2.951, -1.039], [-12.467, 0.0, 1.039], [-14.545, 1.348, 1.039], [-8.311, 0.0, 1.039], [-10.389, 1.348, 1.039], [-4.156, 0.0, 1.039], [-6.233, 1.348, 1.039], [0.0, 0.0, 1.039], [-2.078, 1.348, 1.039], [-12.467, 4.554, 3.117], [-8.311, 4.554, 3.117], [-4.156, 4.554, 3.117], [0.0, 4.554, 3.117], [-14.545, 2.951, 3.117], [-10.389, 2.951, 3.117], [-6.233, 2.951, 3.117], [-2.078, 2.951, 3.117], [-12.467, 0.0, 5.194], [-14.545, 1.348, 5.194], [-8.311, 0.0, 5.194], [-10.389, 1.348, 5.194], [-4.156, 0.0, 5.194], [-6.233, 1.348, 5.194], [0.0, 0.0, 5.194], [-2.078, 1.348, 5.194], [-16.623, 4.501, 7.226], [-12.455, 4.549, 7.274], [-4.222, 4.591, 7.274], [-8.25, 4.546, 7.275], [-2.154, 3.008, 7.222], [-14.52, 2.938, 7.266], [-10.347, 2.968, 7.273], [-6.218, 2.865, 7.389], [-0.083, 5.918, 9.217], [-2.131, 1.302, 9.209], [-12.449, 5.905, 9.349], [-8.128, 5.952, 9.328], [-10.315, 1.236, 9.272], [-4.29, 5.944, 9.368], [-14.583, 1.276, 9.318], [-6.219, 1.54, 9.668], [-10.148, 2.985, 11.139], [-2.099, 2.932, 11.186], [-14.636, 3.047, 11.209], [-12.389, 4.36, 11.257], [-4.177, 4.431, 11.31], [-0.032, 4.781, 11.383], [-8.215, 4.682, 11.421], [-6.244, 3.058, 12.423], [-1.1, 3.746, 13.474], [-3.384, 4.894, 13.6], [-2.348, 1.518, 13.595], [-16.554, 5.912, 13.601], [-13.167, 1.125, 13.62], [-12.309, 4.167, 13.677], [-5.759, 0.248, 13.695], [-8.836, 5.175, 13.766], [-15.507, 2.757, 13.73], [-9.883, 2.521, 13.769], [-14.985, 0.869, 15.193], [-3.96, 0.86, 15.195], [-1.703, 5.585, 15.24], [-2.863, 3.236, 15.243], [-10.577, 4.398, 15.279], [-13.847, 3.24, 15.281], [-8.301, 3.293, 15.285], [-5.11, 4.421, 15.274], [-6.163, 2.155, 15.279], [-9.433, 0.889, 15.362], [-16.091, 4.383, 15.349], [-12.779, 5.611, 15.406], [-7.228, 5.639, 15.405], [-11.685, 2.005, 15.458], [-0.642, 2.063, 15.443], [-4.495, 2.649, 16.999], [-0.041, 0.28, 17.016], [-3.409, 4.978, 17.046], [-12.226, 3.807, 17.057], [-5.558, 0.347, 17.034], [-1.186, 3.817, 17.032], [-2.335, 1.416, 17.043], [-7.78, 1.512, 17.062], [-11.109, 0.28, 17.077], [-14.458, 4.997, 17.119], [-15.527, 2.643, 17.093], [-8.896, 5.027, 17.109], [-6.712, 3.84, 17.083], [-9.956, 2.688, 17.099], [-13.399, 1.454, 17.127], [-15.031, 0.85, 18.825], [-9.451, 0.87, 18.816], [-3.941, 0.859, 18.805], [-0.622, 2.046, 18.809], [-11.666, 2.058, 18.831], [-6.138, 2.071, 18.822], [-13.889, 3.257, 18.826], [-8.348, 3.26, 18.844], [-2.839, 3.241, 18.777], [-16.154, 4.411, 18.807], [-10.592, 4.422, 18.83], [-5.057, 4.428, 18.797], [-12.762, 5.595, 18.821], [-7.214, 5.616, 18.815], [-1.708, 5.586, 18.784], [-1.172, 3.81, 20.544], [-12.219, 3.822, 20.569], [-6.692, 3.821, 20.569], [-3.384, 5.01, 20.55], [-14.45, 5.01, 20.557], [-8.906, 5.013, 20.572], [-0.065, 0.298, 20.554], [-11.121, 0.302, 20.567], [-5.6, 0.301, 20.569], [-2.295, 1.468, 20.542], [-13.355, 1.472, 20.556], [-7.822, 1.469, 20.57], [-15.551, 2.644, 20.55], [-9.994, 2.641, 20.568], [-4.466, 2.651, 20.557], [-3.932, 0.869, 22.29], [-14.99, 0.875, 22.29], [-9.465, 0.855, 22.321], [-6.155, 2.053, 22.31], [-0.61, 2.067, 22.286], [-11.67, 2.06, 22.311], [-2.835, 3.254, 22.298], [-13.883, 3.263, 22.294], [-8.376, 3.24, 22.315], [-5.064, 4.418, 22.309], [-16.135, 4.427, 22.283], [-10.589, 4.418, 22.326], [-1.701, 5.598, 22.294], [-12.752, 5.602, 22.311], [-7.243, 5.586, 22.322], [-6.728, 3.788, 24.054], [-1.159, 3.84, 24.034], [-12.228, 3.798, 24.078], [-8.925, 4.987, 24.079], [-3.385, 5.014, 24.029], [-14.434, 5.021, 24.02], [-5.59, 0.3, 24.039], [-0.034, 0.322, 24.008], [-11.11, 0.291, 24.096], [-7.847, 1.457, 24.079], [-2.3, 1.486, 24.029], [-13.331, 1.474, 24.043], [-4.486, 2.636, 24.05], [-15.524, 2.674, 24.005], [-10.004, 2.631, 24.091]]}}], "notes_on_the_results": {"notes": ["the search could add or remove atoms at the chemical potentials given, as if from a reservoir, and the interface energy includes what that gained; had the two crystals been their only source, with pure elements left over or the alloy's proportions shifted, the same cells would give 0.90 J/m², or less if those elements reacted in turn"]}, "run_times": ["structure search with the learned potential PET-MAD, 8 runs (176 to 241 atoms): 636 to 989 s each on 16 vCPUs (Intel Xeon).", "r²SCAN relaxation in our DFT code, 4 runs (209 to 230 atoms): 278 to 460 s each on 60 vCPUs (AMD EPYC, Intel Xeon).", "r²SCAN single point in our DFT code (230 atoms): 1,280 s on 60 vCPUs (Intel Xeon).", "r²SCAN single point in our DFT code, 3 runs (209 to 228 atoms): 229 to 410 s each on 60 vCPUs (AMD EPYC, Intel Xeon)."]}